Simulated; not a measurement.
{"material": "amorphous Al₂O₃", "defect": "Eu in place of Al", "method": "These results are calculated by density functional theory, in the hybrid HSE06 unless a key names another functional. The film is modelled by 6 periodic cells, with no surface, which were chosen from 8 for a low energy and a wide gap. First the learned potential PET-MAD-S 1.6 quenched them from the melt at about 60 K/ps, with springs to keep hot anions from pairing. r²SCAN then aged each by keeping whichever of over 100 local disturbances lowered it, and r²SCAN+rVV10 relaxed it to zero stress. Plain r²SCAN then relaxed its atoms once more. Each site is a random Al atom of a cell. The film only relaxes about the defect, and isn't melted or annealed with it, so an impurity that was there during growth may be bonded otherwise. Our plane-wave PAW DFT code relaxed each charge at fixed volume and spin, first in r²SCAN (500 eV) from distorted starts and from the neighbouring charges' structures, and then in HSE06 (450 eV) from the best of those, at the k-point (¼, ¼, ¼), with Γ too for the band edges. Spin–orbit coupling and zero-point motion are left out. Charged cells have Kumagai and Oba's correction, and vertical levels that of Gake et al., both in our own code, with the film's dielectric constants from perturbation theory in r²SCAN, at Γ in one to three of its cells.", "known_error": "In our tests, mostly on vacancies, H and main-group guests in oxides and nitrides, a site's thermodynamic level in HSE06 moved by 0.05 eV in VASP at the same structures (root mean square), by 0.2 in a cell four times as large, and by 0.2 with 60% more starts, which moved a mean of six sites by 0.1. Most hardly moved, and a few by 1 eV or more. Those starts moved HSE06's vertical levels by 0.4 eV, and formation energies in both HSE06 and r²SCAN by 0.2, apart from two sites in Si₃N₄. Where we compared them, HSE06's gaps of such cells lay from about 1.5 eV under measured ones (SiO₂ and AlN) to about 1 over (Nb₂O₅), so whether a level near an edge is in a real film's gap isn't settled.", "check_against_measurements": "In HSE06, eleven vertical levels in amorphous oxides were 0.9 eV from measured absorption, photoemission and detrapping energies (root mean square), which misses our bar of 0.6, though an absorption also has the attraction that these leave out. The error in a change was 1.2 eV, against 2.1 for predicting none. HSE06's thermodynamic levels in two silicate glasses failed against redox potentials in melts: under 80% of pairs were in order, and changes were worse than predicting none. A melt compensates each charge and these cells don't, and the errors follow the defect's charge, by about 1 eV for each unit.", "warnings": ["Where a relaxed state has an unpaired hole on the film's anions, its spin was only tried parallel to the 4f shell's."], "definitions": "A level is the Fermi level at which two relaxed charges are equal in energy, whatever barrier lies between them. A vertical level keeps the atoms of its first charge, and has no attraction between electron and hole. Each method's edges are its own highest filled and lowest empty levels of the same cell with nothing added. They can be tail states, and they and the film's own traps can lie on the miscoordinated atoms that a fast quench leaves. U is the level at which a charge gains an electron less that at which it loses one. It is given only at sites where every carrier is on or beside the defect, and the spin on the Eu changes in both steps with no bond between anions made or broken, so its mean needn't be the difference of the mean levels. A carrier counts as spread if under about half of it lies in a sphere of 15 atoms' volume. So small a cell can't hold a shallow, hydrogen-like state. A state with no unpaired electron is spin-restricted. Each method has its own state of each charge, which is the lowest that it found, except that one with a spread carrier has to be 0.7 eV lower to count, and one with a carrier trapped elsewhere 0.5 eV. Charges that weren't tried can be lower, as the film itself can trap further carriers. A bond is any contact within 0.45 Å of the covalent radii's sum that no third atom bridges at over 80°. Formation energies have the Fermi level at the method's own valence edge, and exchange atoms with distorted bcc Eu and fcc Al. They leave out what the glass itself gained, where undoing the defect shows a gain. If the Eu held all the change, its formal valence would be the charge plus 3. An atom's spin or share is that in its Voronoi cell.", "charges_tried": ["+1", "0", "−1"], "site": "5 of 6", "place_angstrom": [1.55, 2.89, 6.32], "bonds_of_the_Al_that_was_there_in_r2scan": "O at 1.69, O at 1.75, O at 1.79, O at 1.81 Å", "the_host_cells_atoms_by_number_of_bonds_in_r2scan": {"Al": {"4": 24, "5": 18, "6": 2}, "O": {"2": 4, "3": 58, "4": 4}}, "structure_before_relaxing_made_from_the_r2scan_host": {"lattice_angstrom": [[10.76, 0.053, -0.124], [0.053, 10.451, 0.085], [-0.123, 0.085, 10.452]], "positions_angstrom": {"Al1": [5.57, 2.21, 2.63], "Al2": [6.56, 7.58, 10.44], "Al3": [8.26, 2.24, 7.97], "Al4": [1.29, 0.27, 4.81], "Al5": [3.82, 8.8, 1.04], "Al6": [9.18, 9.46, 0.87], "Al7": [4.74, 8.93, 8.48], "Al8": [1.46, 7.59, 5.53], "Al9": [5.71, 5.03, 8.74], "Al10": [4.79, 2.95, 6.31], "Al11": [0.52, 2.79, 3.82], "Al12": [7.01, 4.79, 1.19], "Al13": [9.42, 7.19, 7.05], "Al14": [5.37, 8.27, 4.06], "Al15": [2.75, 3.85, 2.06], "Al16": [10.48, 10.25, 8.64], "Al17": [10.44, 5.08, 5.86], "Al18": [2.83, 6.94, 2.74], "Al19": [4.54, 10.47, 5.92], "Al20": [7.46, 10.22, 8.78], "Al21": [10.41, 4.63, 1.31], "Al22": [8.62, 9.51, 6.16], "Al23": [3.4, 6.16, 10.21], "Al24": [3.14, 4.82, 4.74], "Al25": [3.12, 3.59, 9.37], "Al26": [5.78, 2.25, 10.0], "Al27": [2.93, 1.21, 8.31], "Al28": [8.92, 5.18, 9.27], "Al29": [6.13, 7.31, 6.44], "Al30": [8.54, 0.95, 3.16], "Al31": [6.01, 5.14, 3.85], "Al32": [3.06, 6.56, 7.48], "Al33": [6.32, 10.14, 1.97], "Al34": [1.05, 0.19, 1.58], "Al35": [1.97, 8.87, 8.66], "Al36": [7.49, 4.44, 6.65], "Al37": [0.41, 7.01, 9.93], "Al38": [7.26, 1.35, 5.45], "Al39": [3.32, 0.72, 3.01], "Al40": [8.61, 3.69, 3.66], "Al41": [7.81, 7.52, 2.64], "Al42": [0.09, 2.44, 9.64], "Al43": [0.0, 8.19, 3.4], "O44": [5.49, 1.46, 5.67], "O45": [1.37, 1.04, 3.14], "O46": [6.76, 8.82, 3.2], "O47": [6.01, 1.39, 1.1], "O48": [0.59, 1.65, 5.54], "O49": [2.71, 6.13, 5.79], "O50": [1.42, 7.17, 3.69], "O51": [3.29, 5.27, 3.04], "O52": [8.05, 2.66, 6.27], "O53": [7.42, 4.56, 4.71], "O54": [8.45, 0.11, 4.7], "O55": [7.04, 1.45, 9.08], "O56": [8.14, 3.91, 8.41], "O57": [0.55, 8.76, 9.71], "O58": [2.18, 8.19, 7.05], "O59": [5.66, 6.67, 4.78], "O60": [8.12, 8.06, 0.96], "O61": [2.06, 6.72, 9.09], "O62": [5.58, 8.93, 0.88], "O63": [3.78, 5.03, 8.49], "O64": [10.69, 9.37, 1.88], "O65": [9.83, 6.63, 8.74], "O66": [9.94, 9.14, 7.24], "O67": [5.09, 0.41, 3.1], "O68": [5.96, 3.98, 10.24], "O69": [1.73, 2.61, 9.02], "O70": [7.2, 2.04, 3.66], "O71": [0.63, 9.15, 4.82], "O72": [3.06, 0.19, 4.79], "O73": [4.6, 7.49, 7.51], "O74": [3.69, 2.42, 2.53], "O75": [8.96, 9.92, 9.63], "O76": [0.31, 1.04, 0.32], "O77": [3.44, 9.02, 9.66], "O78": [9.87, 1.58, 8.32], "O79": [6.56, 5.89, 7.41], "O80": [1.49, 0.12, 8.21], "O81": [6.68, 6.2, 2.35], "O82": [2.82, 10.17, 1.64], "O83": [3.09, 4.43, 0.42], "O84": [3.17, 2.38, 6.88], "O85": [5.46, 9.03, 5.64], "O86": [3.96, 8.22, 3.06], "O87": [7.87, 7.94, 6.38], "O88": [8.11, 0.08, 1.75], "O89": [8.69, 4.37, 1.95], "O90": [10.12, 4.03, 10.1], "O91": [0.2, 6.18, 1.0], "O92": [7.58, 5.92, 10.23], "O93": [5.14, 6.53, 10.01], "O94": [4.21, 10.43, 7.67], "O95": [2.98, 7.2, 1.03], "O96": [8.94, 5.47, 6.64], "O97": [10.19, 4.22, 4.36], "O98": [4.72, 4.14, 5.0], "O99": [0.75, 4.2, 7.04], "O100": [7.59, 0.22, 7.0], "O101": [0.03, 6.78, 6.06], "O102": [9.26, 7.51, 3.5], "O103": [5.93, 3.94, 2.46], "O104": [5.82, 3.59, 7.51], "O105": [4.11, 2.1, 9.4], "O106": [0.99, 3.67, 2.22], "O107": [6.44, 8.82, 8.99], "O108": [2.01, 3.51, 4.68], "O109": [9.7, 2.19, 3.15], "Eu110": [1.55, 2.89, 6.32]}}, "gap_in_hse06_ev": 5.31, "gap_in_r2scan_ev": 4.22, "levels": [{"charges": "+1/0", "above_valence_edge_in_hse06_ev": 0.49, "below_conduction_edge_in_hse06_ev": 4.82, "above_valence_edge_in_r2scan_ev": -0.24, "notes_on_hse06": ["Here the spin changes on the atoms beside the Eu, and hardly on the Eu itself."]}, {"charges": "0/−1", "above_valence_edge_in_hse06_ev": 3.68, "below_conduction_edge_in_hse06_ev": 1.64, "above_valence_edge_in_r2scan_ev": 2.74}], "vertical_levels": [{"from_charge": "+1", "to_charge": "0", "above_valence_edge_in_hse06_ev": 2.83, "below_conduction_edge_in_hse06_ev": 2.48}, {"from_charge": "0", "to_charge": "−1", "above_valence_edge_in_hse06_ev": 4.92, "below_conduction_edge_in_hse06_ev": 0.39}, {"from_charge": "−1", "to_charge": "0", "above_valence_edge_in_hse06_ev": 2.39, "below_conduction_edge_in_hse06_ev": 2.92}], "states_in_hse06": [{"charge": "+1", "unpaired_electrons": 7, "carriers": "on or beside the defect", "lowest_of_the_charges_tried_at_fermi_levels": "below 0.49 eV", "formation_energy_in_r2scan_ev": 1.11, "correction_included_in_hse06_ev": 0.56, "bonds_of_the_added_Eu": "O at 2.12, O at 2.24, O at 2.26, O at 2.29, O at 2.48, O at 2.66, O at 2.73 Å", "atoms_with_most_spin": [{"atom": "Eu110", "spin": 6.01}, {"atom": "O108", "spin": 0.59, "from_the_added_atom_angstrom": 2.7, "bonds": "Al at 1.81, Al at 1.88, Eu at 2.66 Å"}, {"atom": "O99", "spin": 0.39, "from_the_added_atom_angstrom": 2.2, "bonds": "Al at 1.81, Al at 1.92, Eu at 2.24 Å"}], "other_minima": [{"uncorrected_energy_over_this_in_hse06_ev": 0.05, "unpaired_electrons": 7, "carriers": "some trapped elsewhere in the film"}, {"uncorrected_energy_over_this_in_hse06_ev": 0.17, "unpaired_electrons": 7, "carriers": "some trapped elsewhere in the film"}], "unpaired_electrons_tried_in_either_method": [7], "starts": {"HSE06": 4, "r²SCAN": 18}, "largest_force_ev_per_angstrom": 0.017, "relaxed_positions_of_atoms_that_moved_over_0.15_angstrom": {"Al2": [6.53, 7.53, 10.62], "Al4": [1.3, 0.24, 4.64], "Al7": [4.84, 8.78, 8.61], "Al8": [1.61, 7.68, 5.48], "Al9": [5.82, 5.08, 8.85], "Al10": [4.74, 2.88, 6.62], "Al11": [0.42, 2.67, 3.69], "Al12": [6.88, 4.85, 1.25], "Al17": [10.5, 5.38, 5.34], "Al21": [10.32, 4.69, 1.42], "Al24": [2.86, 4.73, 4.98], "Al26": [5.69, 2.36, 9.9], "Al27": [3.2, 0.93, 8.39], "Al31": [5.78, 4.91, 4.23], "Al36": [7.76, 4.49, 6.56], "Al40": [8.47, 3.63, 3.55], "Al42": [-0.02, 2.52, 9.88], "O48": [0.24, 1.44, 5.23], "O49": [2.91, 6.36, 5.7], "O51": [3.23, 5.16, 3.22], "O68": [5.86, 4.05, 10.41], "O69": [1.4, 3.15, 9.08], "O71": [0.74, 9.1, 4.67], "O76": [0.37, 0.93, 0.23], "O78": [9.92, 1.73, 8.31], "O79": [6.53, 5.66, 7.24], "O81": [6.57, 6.48, 1.85], "O84": [3.16, 2.24, 7.15], "O89": [8.55, 4.51, 1.97], "O90": [9.87, 4.01, 10.28], "O92": [7.42, 5.89, 10.01], "O93": [5.06, 6.65, 9.9], "O94": [4.41, 10.29, 7.69], "O96": [9.21, 5.45, 6.5], "O97": [10.11, 4.2, 4.14], "O98": [4.54, 4.12, 5.34], "O99": [1.27, 4.55, 6.03], "O101": [0.1, 6.96, 5.99], "O102": [9.28, 7.35, 3.44], "O103": [5.89, 4.05, 2.65], "O104": [5.59, 3.33, 8.06], "O105": [3.88, 2.01, 9.64], "O108": [1.99, 3.2, 4.57], "O109": [9.6, 2.19, 2.93], "Eu110": [0.94, 2.52, 6.92]}}, {"charge": "0", "unpaired_electrons": 6, "carriers": "on or beside the defect", "lowest_of_the_charges_tried_at_fermi_levels": "above 0.49 eV and below 3.68 eV", "formation_energy_in_r2scan_ev": 0.87, "bonds_of_the_added_Eu": "O at 2.17, O at 2.18, O at 2.31, O at 2.33, O at 2.37, O at 2.68 Å", "atoms_with_most_spin": [{"atom": "Eu110", "spin": 6.01}], "unpaired_electrons_tried_in_either_method": [6], "starts": {"HSE06": 1, "r²SCAN": 15}, "largest_force_ev_per_angstrom": 0.04, "relaxed_positions_of_atoms_that_moved_over_0.15_angstrom": {"Al2": [6.47, 7.56, 10.61], "Al3": [8.29, 2.37, 8.11], "Al7": [4.79, 8.76, 8.56], "Al9": [5.8, 5.16, 8.72], "Al10": [4.71, 2.94, 6.45], "Al11": [0.48, 2.66, 3.53], "Al12": [6.77, 4.86, 1.17], "Al13": [9.31, 6.8, 6.92], "Al15": [2.77, 3.81, 2.22], "Al16": [10.51, 10.56, 8.9], "Al17": [10.5, 5.3, 5.16], "Al21": [10.2, 4.72, 1.55], "Al22": [8.83, 9.6, 6.31], "Al24": [2.69, 4.71, 4.91], "Al27": [3.27, 1.05, 8.3], "Al28": [8.82, 5.23, 9.42], "Al31": [5.56, 4.95, 4.08], "Al34": [1.09, 0.01, 1.5], "Al35": [1.9, 9.02, 8.63], "Al40": [8.34, 3.66, 3.51], "Al42": [0.2, 2.74, 10.39], "O45": [1.37, 0.95, 2.99], "O48": [0.47, 1.69, 5.18], "O49": [2.76, 6.3, 5.76], "O50": [1.39, 7.02, 3.67], "O51": [3.51, 5.3, 3.2], "O53": [7.18, 4.42, 4.72], "O56": [8.18, 4.08, 8.32], "O65": [9.8, 6.52, 8.62], "O66": [10.21, 9.82, 7.29], "O69": [1.5, 3.15, 9.26], "O74": [3.77, 2.32, 2.39], "O75": [8.93, 10.08, 9.68], "O76": [0.36, 0.89, 0.23], "O78": [9.94, 1.89, 8.5], "O79": [6.74, 5.94, 7.31], "O80": [1.64, 0.36, 8.35], "O81": [6.48, 6.48, 1.87], "O83": [3.21, 4.46, 0.57], "O84": [3.17, 2.33, 7.08], "O87": [8.08, 7.97, 6.42], "O89": [8.37, 4.48, 1.92], "O90": [9.74, 4.06, 10.35], "O91": [0.03, 6.19, 0.95], "O92": [7.35, 5.93, 10.06], "O93": [5.01, 6.71, 9.9], "O94": [4.38, 10.29, 7.64], "O96": [9.12, 5.18, 6.23], "O97": [10.16, 4.46, 3.64], "O98": [4.37, 4.09, 5.19], "O99": [1.14, 4.42, 5.97], "O101": [-0.04, 6.9, 5.96], "O102": [9.27, 7.31, 3.39], "O106": [0.86, 3.37, 1.66], "O108": [1.99, 3.52, 3.81], "O109": [9.56, 2.24, 3.02], "Eu110": [0.81, 2.6, 7.13]}}, {"charge": "−1", "unpaired_electrons": 7, "carriers": "on or beside the defect", "lowest_of_the_charges_tried_at_fermi_levels": "above 3.68 eV", "formation_energy_in_r2scan_ev": 3.61, "correction_included_in_hse06_ev": -0.07, "bonds_of_the_added_Eu": "O at 2.29, O at 2.29, O at 2.43, O at 2.46, O at 2.57, O at 2.96 Å", "atoms_with_most_spin": [{"atom": "Eu110", "spin": 6.92}], "unpaired_electrons_tried_in_either_method": [7], "starts": {"HSE06": 1, "r²SCAN": 14}, "largest_force_ev_per_angstrom": 0.013, "relaxed_positions_of_atoms_that_moved_over_0.15_angstrom": {"Al2": [6.47, 7.56, 10.62], "Al3": [8.27, 2.4, 8.15], "Al9": [5.79, 5.17, 8.72], "Al10": [4.7, 2.98, 6.44], "Al11": [0.48, 2.66, 3.52], "Al12": [6.75, 4.87, 1.16], "Al13": [9.31, 6.83, 6.92], "Al15": [2.74, 3.79, 2.2], "Al16": [10.52, 10.58, 8.91], "Al17": [10.47, 5.42, 5.06], "Al21": [10.2, 4.7, 1.55], "Al22": [8.81, 9.62, 6.32], "Al24": [2.67, 4.75, 4.87], "Al27": [3.17, 1.13, 8.26], "Al28": [8.83, 5.25, 9.44], "Al31": [5.58, 4.96, 4.08], "Al34": [1.11, -0.03, 1.5], "Al35": [1.9, 9.02, 8.68], "Al40": [8.34, 3.67, 3.47], "Al42": [0.14, 2.68, 10.32], "O45": [1.4, 0.93, 2.96], "O48": [0.38, 1.68, 5.09], "O49": [2.84, 6.39, 5.73], "O50": [1.35, 7.01, 3.67], "O51": [3.44, 5.3, 3.17], "O53": [7.2, 4.43, 4.71], "O56": [8.21, 4.12, 8.3], "O65": [9.8, 6.52, 8.62], "O66": [10.18, 9.82, 7.31], "O69": [1.52, 3.09, 9.32], "O71": [0.75, 9.14, 4.7], "O74": [3.77, 2.32, 2.35], "O76": [0.33, 0.84, 0.26], "O78": [9.87, 1.89, 8.63], "O79": [6.73, 5.96, 7.31], "O80": [1.62, 0.33, 8.41], "O81": [6.48, 6.48, 1.89], "O83": [3.22, 4.46, 0.56], "O84": [3.17, 2.39, 7.05], "O87": [8.06, 7.99, 6.44], "O89": [8.35, 4.49, 1.89], "O90": [9.74, 4.05, 10.35], "O91": [0.01, 6.17, 0.94], "O92": [7.36, 5.95, 10.06], "O93": [5.02, 6.66, 9.94], "O96": [9.12, 5.23, 6.18], "O97": [10.13, 4.5, 3.58], "O98": [4.38, 4.14, 5.17], "O99": [1.14, 4.64, 5.82], "O101": [-0.08, 7.01, 5.94], "O102": [9.26, 7.31, 3.43], "O106": [0.86, 3.37, 1.67], "O108": [2.03, 3.46, 3.82], "O109": [9.54, 2.27, 2.96], "Eu110": [0.63, 2.79, 7.08]}}]}